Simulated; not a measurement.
{"formula": "Cu2InAlTe4", "space_group": "I-42m", "property": "phonon spectrum", "method": {"name": "harmonic phonons by finite displacements in r²SCAN+rVV10", "program": "The DFT code for the forces and phonopy 4.13 for the interpolation, with our own scripts for the force constants and sums", "known_error": "In our tests of r²SCAN on insulators without moments, the highest optical frequency at Γ, without any longitudinal shift, was typically 1.3% from the measured one (91 crystals) and the entropy at 298 K 1.2% (62), with nine in ten within about 6 and 4%, but one soft polar mode was 30% too low."}, "notes": ["The force constants are from frozen waves at 4 distinct wavevectors, on a superlattice that is at least 12 Å across.", "The LO–TO splitting is from Born charges and ε∞ found by perturbation theory with r²SCAN.", "The optical frequencies at Γ are without the shift of the longitudinal modes.", "The sums over the modes are given whether or not the crystal survives to each temperature, and leave out anharmonicity and thermal expansion.", "An instability between the calculated wavevectors could be missed, as could a weak one to a uniform strain.", "The Debye temperature is that of a Debye spectrum with the same mean frequency, and can lie far from the usual one, which rests on the sound waves.", "The dispersion's lines are in the reciprocal axes of the conventional cell, and run from Γ up to the wave that doubles the primitive cell. A point with * is interpolated, which is least sure for the lowest branches, and can make a real mode imaginary. At ζ = 0 the longitudinal modes have their shift for that direction.", "Wavevectors q are in the reciprocal axes of the conventional cell.", "The values leave out spin–orbit coupling.", "The remaining notes are on the crystal's structure and ground state.", "r²SCAN+rVV10 puts Cu's and Ag's filled d levels too high, so such a compound's gap is typically 0.6 to 1.1 eV too narrow, and can close.", "With spin–orbit coupling a gap in r²SCAN+rVV10 is usually too narrow, so it needn't be nearer the real one than the gap without."], "structure": {"cell": {"a": 6.1, "c": 12.197}, "sites": [["Cu", "4d", 0, 0.5, 0.25], ["In", "2a", 0, 0, 0], ["Al", "2b", 0, 0, 0.5], ["Te", "8i", 0.2372, 0.2372, 0.3638]], "relaxed_in": "r²SCAN+rVV10", "starting_structure": "a calculated one from the Alexandria database"}, "values": {"has_imaginary_modes": false, "highest_frequency_cm-1": 339, "optical_frequencies_at_gamma_cm-1": [50, 50, 64, 72, 80, 80, 134, 134, 142, 147, 149, 149, 169, 169, 170, 172, 172, 180, 289, 289, 332], "highest_longitudinal_frequency_at_gamma_cm-1": 339, "frequencies_at_zone_boundary_cm-1": {"q = (1/2, 1/2, 0)": [37, 40, 41, 43, 43, 53, 71, 74, 112, 118, 129, 135, 155, 160, 161, 163, 167, 168, 171, 173, 181, 291, 299, 336], "q = (0, 0, 1)": [42, 42, 48, 48, 50, 53, 68, 68, 93, 96, 146, 146, 155, 155, 157, 165, 168, 168, 172, 172, 179, 295, 295, 338], "q = (1/2, 0, 1/2)": [45, 49, 56, 57, 60, 66, 77, 78, 98, 102, 124, 131, 146, 150, 166, 167, 171, 173, 174, 174, 175, 293, 298, 321]}, "dispersion_cm-1": {"(ζ, 0, 0)": {"ζ = 0": [0, 0, 0, 50, 51, 64, 72, 80, 80, 134, 134, 142, 147, 149, 151, 169, 170, 171, 172, 176, 180, 289, 300, 332], "ζ = 1/4*": [27, 33, 47, 57, 57, 63, 67, 78, 80, 126, 127, 141, 142, 152, 156, 169, 171, 172, 174, 176, 177, 290, 300, 326], "ζ = 1/2*": [44, 51, 53, 53, 66, 70, 74, 76, 92, 112, 116, 134, 145, 152, 164, 168, 172, 172, 173, 175, 176, 293, 299, 320], "ζ = 3/4*": [44, 51, 52, 52, 55, 60, 70, 71, 97, 102, 127, 139, 151, 155, 165, 166, 170, 171, 172, 174, 176, 294, 297, 330], "ζ = 1": [42, 42, 48, 48, 50, 53, 68, 68, 93, 96, 146, 146, 155, 155, 157, 165, 168, 168, 172, 172, 179, 295, 295, 338]}, "(ζ, ζ, 0)": {"ζ = 0": [0, 0, 0, 50, 51, 64, 72, 80, 80, 134, 134, 142, 147, 149, 151, 169, 170, 171, 172, 176, 180, 289, 300, 332], "ζ = 1/8*": [16, 22, 37, 51, 58, 62, 69, 78, 81, 130, 131, 142, 144, 152, 153, 167, 172, 172, 173, 175, 179, 290, 299, 329], "ζ = 1/4*": [28, 43, 50, 54, 58, 68, 68, 70, 81, 127, 129, 136, 145, 155, 156, 167, 171, 172, 174, 176, 177, 294, 296, 327], "ζ = 3/8*": [38, 45, 45, 49, 50, 57, 63, 77, 97, 128, 128, 133, 150, 158, 159, 167, 168, 170, 171, 173, 179, 293, 298, 332], "ζ = 1/2": [37, 40, 41, 43, 43, 53, 71, 74, 112, 118, 129, 135, 155, 160, 161, 163, 167, 168, 171, 173, 181, 291, 299, 336]}, "(0, 0, ζ)": {"ζ = 0": [0, 0, 0, 50, 50, 64, 73, 80, 80, 134, 134, 144, 147, 149, 149, 169, 169, 170, 172, 172, 184, 289, 289, 339], "ζ = 1/4*": [14, 14, 25, 51, 51, 62, 70, 78, 78, 135, 135, 137, 150, 150, 151, 169, 169, 170, 172, 172, 183, 290, 290, 339], "ζ = 1/2*": [27, 27, 48, 51, 51, 57, 66, 74, 74, 126, 139, 140, 152, 152, 155, 168, 168, 168, 172, 172, 181, 292, 292, 339], "ζ = 3/4*": [37, 37, 49, 49, 52, 55, 70, 70, 75, 112, 144, 145, 154, 154, 157, 166, 168, 168, 172, 172, 180, 294, 294, 338], "ζ = 1": [42, 42, 48, 48, 50, 53, 68, 68, 93, 96, 146, 146, 155, 155, 157, 165, 168, 168, 172, 172, 179, 295, 295, 338]}}, "density_of_states": {"bin_width_cm-1": 20, "percent_of_modes": [0, 4, 17, 13, 2, 4, 10, 10, 27, 1, 0, 0, 0, 0, 8, 0, 4]}, "mean_frequency_cm-1": 139, "mean_frequency_by_element_cm-1": {"Cu": 125, "In": 116, "Al": 279, "Te": 116}, "debye_temperature_of_the_mean_frequency_K": 266, "widest_gap_cm-1": 106, "branch_groups": [{"branches": 21, "range_cm-1": [0, 183], "kinetic_energy_percent": {"Te": 55, "Cu": 29, "In": 14}}, {"branches": 2, "range_cm-1": [289, 300], "kinetic_energy_percent": {"Al": 87, "Te": 12}}, {"branches": 1, "range_cm-1": [320, 339], "kinetic_energy_percent": {"Al": 89, "Te": 11}}], "zero_point_energy_meV_per_atom": 25.8, "vibrational_free_energy_meV_per_atom": {"50 K": 25, "100 K": 18, "200 K": -7, "298 K": -43, "600 K": -198, "1000 K": -462}, "vibrational_entropy_J_per_K_mol_atoms": {"50 K": 6.7, "100 K": 16.6, "200 K": 30.8, "298 K": 40.0, "600 K": 57.0, "1000 K": 69.7}, "isochoric_heat_capacity_J_per_K_mol_atoms": {"50 K": 10.3, "100 K": 17.8, "200 K": 22.5, "298 K": 23.8, "600 K": 24.6, "1000 K": 24.8}, "isochoric_specific_heat_at_298_K_J_per_g_K": 0.244, "mean_on_site_force_constant_N_per_m": {"Cu": 67, "In": 115, "Al": 133, "Te": 128}, "rms_displacement_along_one_axis_at_298_K_Å": {"Cu": 0.132, "In": 0.116, "Al": 0.108, "Te": 0.106}, "rms_displacement_along_one_axis_at_0_K_Å": {"Cu": 0.053, "In": 0.042, "Al": 0.054, "Te": 0.039}, "rms_displacement_by_axis_at_298_K_Å": {"Cu": {"c": 0.136, "perpendicular to c": 0.13}, "In": {"c": 0.117, "perpendicular to c": 0.115}, "Al": {"c": 0.106, "perpendicular to c": 0.109}, "Te": {"c": 0.102, "perpendicular to c": 0.107}}}, "ground_state": {"method": "r²SCAN+rVV10", "program": "dft", "energy_above_hull_meV_per_atom": 3, "magnetic_order": "none"}, "notes_on_the_results": {"notes": ["The zone's boundary is listed only where a wave doubles the cell. The softest mode there has 62% of its kinetic energy on Te and 38% on Cu, and moves the atoms mostly perpendicular to c. Cu moves furthest."]}, "run_times": {"this_property": ["r²SCAN+rVV10 single point (8 atoms, 256 k-points): 26 s on 4 vCPUs (AMD EPYC).", "r²SCAN+rVV10 single point, 34 runs: from 18 s (8 atoms, 256 k-points) to 83 s (16 atoms, 128 k-points) on 16 vCPUs, summing to 19 min.", "r²SCAN DFPT permittivity and Born charges with their ground state (8 atoms, 200 k-points, further k-points of its own for the field's response): 61 s on 16 vCPUs (AMD EPYC).", "phonopy, phonon spectrum and thermal properties from given force constants (8 atoms): 2 s on 4 vCPUs (AMD EPYC).", "phonopy, phonon density of states from given force constants (8 atoms): 2 s on 4 vCPUs (AMD EPYC).", "phonopy, phonon dispersion from given force constants (8 atoms): 2 s on 4 vCPUs (AMD EPYC).", "Together these used 5.4 vCPU-hours."]}}